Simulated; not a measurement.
{"formula": "KIn3O2F6", "space_group": "P-3m1", "property": "relaxed structure and formation energy", "method": {"name": "r²SCAN", "program": "dft", "known_error": "On oxides and halides in our tests, it missed measured formation enthalpies by 0.07 eV per atom and volumes by 1% on average. Its competing phases and elements may have used any of our builds. Put on one zero, their energies agreed within 0.13 meV per atom in nine of ten, but about one magnetic run in fifty ended in another state."}, "notes": ["A learned potential took the relaxation's first steps, and DFT finished it. No distortion of lower symmetry was looked for, except any that an order of spins or orbitals brings, so the crystal may be unstable against one.", "The hull is built from a list of measured and predicted phases of these elements, in the same method. Most of those were relaxed by a learned potential and then loosely by DFT, which in a few left the potential's cell as it was.", "The formation energy is relative to bcc K, tetragonal In, O₂ molecules and F₂ molecules.", "Our list of phases has no other structure of this formula, so none was compared.", "The gap of a halide in r²SCAN is typically 25 to 35% too narrow, by our tests."], "values": {"formation_energy_eV_per_atom": -2.548, "energy_above_hull_meV_per_atom": 74, "cohesive_energy_eV_per_atom": 4.13, "band_gap_eV": 3.71, "gap_is_direct": true, "least_direct_gap_eV": 3.71, "density_g_per_cm3": 4.1, "volume_Å3_per_atom": 17.89, "magnetic_order": "none", "dimensions_of_bonding": 3, "is_polar": false, "nearest_neighbours_Å": {"In–O": 2.08, "In–F": 2.16, "K–F": 2.65}, "neighbours": {"K": "6 F at 2.65 Å [KF₆ octahedron, angles 79 to 101°]", "In": "2 O at 2.08 Å and 4 F at 2.16 Å [InO₂F₄ octahedron, angles 81 to 99°]", "O": "3 In at 2.08 Å", "F": "2 In at 2.16 Å (97° apart) and 1 K at 2.65 Å"}, "shortest_distances_of_other_pairs_Å": {"In–In": 3.23}, "lowest_mixture_of_other_formulas": [{"formula": "KInF4", "space_group": "P3_121", "share_of_atoms": 0.5, "formation_energy_eV_per_atom": -2.94, "structure_is_by_analogy": true}, {"formula": "InOF", "space_group": "Fddd", "share_of_atoms": 0.5, "formation_energy_eV_per_atom": -2.304, "structure_is_from": "the Materials Project"}], "energy_above_that_mixture_meV_per_atom": 74}, "structure": {"cell": {"a": 6.467, "c": 5.928}, "sites": [["K", "1a", 0, 0, 0], ["In", "3f", 0.5, 0, 0.5], ["O", "2d", "1/3", "2/3", 0.3434], ["F", "6i", 0.1732, 0.8268, 0.6946]], "relaxed_in": "r²SCAN", "before_relaxation": {"source": "a calculated one, made by putting other elements into a structure from the Materials Project or the Crystallography Open Database and relaxing it with the learned potential PET-OMat", "space_group": "P-3m1", "cell": {"a": 6.573, "c": 5.948}, "sites": [["K", "1a", 0, 0, 0], ["In", "3f", 0.5, 0, 0.5], ["O", "2d", "1/3", "2/3", 0.3422], ["F", "6i", 0.1742, 0.8258, 0.6982]]}}, "notes_on_the_results": {"notes": ["Through its 2 O and 4 F, In shares edges with 4 In. That count leaves out K.", "No moments survive from a start with parallel spins.", "The band gap is direct, at Γ. The valence bands are as high at A, to within 0.01 eV."]}, "run_times": {"relaxation_and_ground_state": ["The learned potential PET-MAD, first guess at the structure, which DFT may not use (12 atoms): 14 s on 4 vCPUs (AMD EPYC).", "r²SCAN single point, 2 runs (12 atoms): 12 s (48 k-points, spin-polarised) and 17 s (180 k-points) on 4 vCPUs (Intel Xeon).", "r²SCAN relaxation (12 atoms, 48 k-points, 5 steps): 20 s on 4 vCPUs (Intel Xeon).", "r²SCAN single point with band energies, 2 runs (12 atoms, 48 k-points): 11 s (bands at 13 k-points) and 24 s (bands at 58 k-points) on 4 vCPUs (Intel Xeon).", "Together these used 6.5 vCPU-minutes."]}}